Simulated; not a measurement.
{"fragment": "CO", "formula": "CO", "covered_by": "N*, 6 in the cell, or 6.0 a nm²", "face": "Rh(111)", "about": "Part of a network of reactions for the thermal atomic layer deposition of Rh on itself. The slab was cut from the crystal at rev-vdW-DF2's lattice (a = 3.811 Å), and is 6.6 Å thick, with its lowest 50% of atoms held. In rev-vdW-DF2's tests of this slab with Cl, CO and an adatom, a finer k-mesh than the energies' moved an energy of adsorption by up to 0.01 eV (0.6%), a wider cell (where the site was the same) by 0.04 eV (2.1%), and more held layers by 0.06 eV (3.0%), where the percentages are of those energies' mean size. The clean slab has no moment in rev-vdW-DF2, but r²SCAN+rVV10 has a magnetic state that is 3 meV an atom lower, which isn't used.", "method": "Plane-wave PAW DFT in our DFT code. rev-vdW-DF2 made the structures and vibrations, from starts that learned potentials proposed, and r²SCAN+rVV10, optB88-vdW and RPBE are single points on those structures. optB88-vdW is close kin to rev-vdW-DF2, so their agreement shows little. RPBE has no dispersion, so it binds large fragments too weakly, to the slab and to each other. A star marks what is adsorbed. Energies are electronic, with no zero-point energy unless they say so. PET-MAD ran with D3 dispersion. The slab is Rh64, with its lowest 32 atoms held, in a cell of 1.01 nm² by 22.5 Å, with a dipole correction. Its k-mesh is 2×2 shifted for structures and 3×3 shifted for energies, which are extrapolated from a Gaussian smearing of 0.2 eV. Each energy had a search for lower electronic states. rev-vdW-DF2's also tested for a magnet, and the other methods have spin only where it found one. In a bond or a structure the slab's atoms are marked (s) and the layer's (l), and z is from the slab's highest atom under the layer alone. Atoms count as bonded within 1.22 times the sum of their covalent radii plus 0.1 Å, and hollows of different stacking aren't told apart. Wavenumbers are with the slab held still, so by the reduced mass the stretch of a bond to one of its atoms is too low, by up to about half where that atom is much the lighter. The layer is held still too, so the stretch of a heavy atom's bond to one of its light atoms can be several times too low. The layer's copies are spectators, and whatever the equation names is added to them. Every structure has that same count, which stay whole on the slab but are arranged anew, and its energy is taken against the layer alone, as its own search arranged it, which needn't be the lowest way. What is added can squeeze the spectators into the rest of a small cell, which can cost more than on a wide face at this coverage. Only a metal atom that is added, bare or in a complex, may bond to spectators, and not if one of its ligands is their like. Any other bond to one counts as another species, and so as another step. Whether such a layer would form, or last at a process's temperature, isn't tested here.", "the_layer_alone_in_rev-vdW-DF2": {"copies_by_their_bonds": {"N to 3 Rh": 6}}, "known_errors": ["Against 9 binding energies of H, O and small molecules on Ru, Rh and Ir, derived from measurements, the mean absolute error was 0.33 eV (29% of the mean size) in rev-vdW-DF2, 0.49 (43%) in r²SCAN+rVV10, 0.33 (29%) in optB88-vdW and 0.29 (25%) in RPBE. In rev-vdW-DF2, all of them were too strong. RPBE's error is mostly that of NH₃ and two alkanes, which it binds too weakly or not at all. In rev-vdW-DF2, 7 differences between them of over 0.2 eV (0.61 on average) were 25% off, and 100% had the right sign. So rev-vdW-DF2 missed our pass mark (0.2 eV and 25%, with differences under 50% off and 85% right in sign). Trends between faces are barely tested. No measured case had a halogen, a precursor or a large ligand, or was on Mo or a compound.", "That check is of clean faces. Among spectators only two values were checked, water's binding among O on Ru and CO's barrier to burning among O on Rh (with 0.44 of a layer, against the measured 0.5), and the mean absolute error was 0.18 eV (20% of the mean size) in rev-vdW-DF2, 0.33 (37%) in r²SCAN+rVV10, 0.18 (21%) in optB88-vdW and 0.27 (30%) in RPBE. These are too few for a pass.", "A lower arrangement may exist. A fragment that is no step's reactant has seldom had such a start.", "Of 161 random states and tops on covered faces, a search twice as long from another seed found one lower by over 0.1 eV for 29 (18%), by 1.12 eV at most, and only a higher one for 25. It found one for 1 of the 2 that had none.", "In 14 random cases with no spin in the narrower cells, VASP's r²SCAN+rVV10 gave the saddles' heights over their two ends within 0.008 eV of this program's on average (1.0% of their mean size), and 0.04 eV at worst."], "search": "The learned potential PET-MAD relaxed 56 starts, and then 32 changes to the lowest. Another learned potential relaxed the lowest again. DFT relaxed 5 of the proposed structures.", "reaction": "CO(g) → CO*", "its_energy_eV": {"covered": {"rev-vdW-DF2": -1.84, "r²SCAN+rVV10": -2.04, "optB88-vdW": -1.79, "RPBE": -1.37, "range": "0.67 eV, 38% of their mean size (0.25 eV without RPBE)", "signs": "agree"}, "clean": {"rev-vdW-DF2": -2.1, "r²SCAN+rVV10": -2.3, "optB88-vdW": -2.0, "RPBE": -1.58}}, "rise_from_the_clean_face_eV": {"rev-vdW-DF2": 0.26, "r²SCAN+rVV10": 0.26, "optB88-vdW": 0.21, "RPBE": 0.21, "range": "0.05 eV, 21% of their mean size (0.05 eV without RPBE)", "signs": "agree"}, "in_rev-vdW-DF2": {"bonded": "C to 1 Rh", "bonded_on_the_clean_face": "C to 3 Rh", "bonds_to_the_slab_Å": {"C1–Rh(s)": [1.85]}, "own_bonds_Å": {"C1–O2": 1.15}, "bader_charge_e": -0.07, "bader_charges_e": {"C1": 1.0, "O2": -1.07}, "work_function_eV": {"the_layer_alone": 6.04, "with_it": 6.09}, "wavenumbers_cm-1": "53 57 391 402 432 2017", "to_the_nearest_spectators_Å": ["C1–N(l) 3.31", "C1–N(l) 3.36", "C1–N(l) 3.98"], "structure_Å": "C1 0.00 0.00 1.73; O2 0.04 -0.01 2.88; Rh(s) -0.07 0.02 -0.11; N(l) -0.10 3.18 0.82; N(l) -2.79 -1.66 0.88; N(l) 3.83 -0.78 0.99"}, "run_times": ["a search for a fragment's layers with the learned potential PET-MAD (84 atoms): 974 s on 16 vCPUs (AMD EPYC).", "anneals by molecular dynamics, and relaxations with a learned potential, and not DFT (70 atoms): 98 s on one shared H100.", "relaxations with a learned potential, and not DFT, 2 runs (70 to 72 atoms): 1 to 2 s each on one shared H100.", "rev-vdW-DF2 relaxation of a slab in our DFT code, 10 runs (70 to 72 atoms): 39 to 154 s each on 16 vCPUs (AMD EPYC, Intel Xeon).", "rev-vdW-DF2 single point on a slab in our DFT code, with a search for lower electronic states, 3 runs (70 to 72 atoms): 51 to 379 s each on 16 vCPUs (AMD EPYC, Intel Xeon).", "a search for a fragment's poses with the learned potential PET-MAD (66 atoms): 106 s on 16 vCPUs (AMD EPYC).", "a search for a fragment's poses among spectators with the learned potential PET-MAD (72 atoms): 196 s on 16 vCPUs (Intel Xeon).", "r²SCAN+rVV10 single point on a slab in our DFT code, with a search for lower electronic states, 2 runs (70 to 72 atoms): 216 to 325 s each on 16 vCPUs (Intel Xeon).", "optB88-vdW single point on a slab in our DFT code, with a search for lower electronic states, 2 runs (70 to 72 atoms): 51 to 69 s each on 16 vCPUs (AMD EPYC, Intel Xeon).", "RPBE single point on a slab in our DFT code, with a search for lower electronic states, 2 runs (70 to 72 atoms): 30 to 36 s each on 16 vCPUs (AMD EPYC).", "rev-vdW-DF2 force constants of an adsorbate by finite differences in our DFT code (72 atoms): 424 s on 16 vCPUs (Intel Xeon)."]}